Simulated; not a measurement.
{"formula": "CsSbS2", "space_group": "P2_1/c", "property": "Bader charges", "method": {"name": "r²SCAN+rVV10, with Bader's analysis of the density", "program": "our DFT code", "known_error": "In our tests on over 100 crystals, our DFT code's and VASP's mean charges of an element differed by 0.01 e in the median, and by about 0.3 e at most, in perchlorates, where our DFT code's match a calculation with all the electrons."}, "notes": ["Sites are numbered by element in the order of the structure's list, and are given only where an element's atoms differ by 0.05 e or more.", "A Bader charge is not an oxidation state: in a salt it's usually smaller, and in an alloy it also counts how the atoms share the space.", "Our own script averages the atoms' charges, and gives any maximum of the density on a bond between two like atoms of a non-metal or metalloid to those atoms.", "The values leave out spin–orbit coupling.", "The remaining notes are on the crystal's structure and ground state.", "The gap in r²SCAN+rVV10 is typically 20 to 30% too narrow, by our tests."], "values": {"mean_charges_e": {"Cs": 0.82, "Sb": 1.16, "S": -0.99}, "charges_of_unlike_sites_e": {"S1": -0.96, "S2": -1.02}, "mean_basin_volumes_Å3": {"Cs": 37.4, "Sb": 25.4, "S": 32.8}}, "structure": {"cell": {"a": 7.539, "b": 9.802, "c": 7.121, "beta": 102.32}, "sites": [["Cs", "4e", 0.1564, 0.0688, 0.2896], ["Sb", "4e", 0.4059, 0.6675, 0.3617], ["S", "4e", 0.1849, 0.7452, 0.547], ["S", "4e", 0.3174, 0.0655, 0.8019]], "relaxed_in": "r²SCAN+rVV10", "starting_structure": "a measured one from the Crystallography Open Database"}, "ground_state": {"method": "r²SCAN+rVV10", "program": "our DFT code", "energy_above_hull_meV_per_atom": 0, "magnetic_order": "none"}, "run_times": {"this_property": ["Our DFT code, r²SCAN+rVV10 single point with Bader charges (16 atoms, 90 k-points): 17 s on 16 vCPUs (AMD EPYC)."]}}